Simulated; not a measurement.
{"formula": "PtP2O6F2", "space_group": "P-3", "property": "spin–orbit splittings at the band edges", "method": {"name": "r²SCAN with spin–orbit coupling", "program": "dft", "known_error": "In our tests on 11 semiconductors with no atom heavier than tellurium, r²SCAN's split-off energies were typically 5% under the measured ones (in Carrier and Wei, arXiv:cond-mat/0403409), while its gaps are usually too narrow, and its spin splittings have had only one test against measurement (Sakano et al., arXiv:1205.3005)."}, "notes": ["The bands, and so the gap, were made self-consistent with spin–orbit coupling, with no atom moved.", "The crystal has an inversion, which with time reversal keeps every level twofold, so no band's spins are split.", "Coordinates of k are in the reciprocal axes of the conventional cell.", "The remaining notes are on the crystal's structure and ground state.", "In our tests on compounds of Rh, Ir, Pd, Pt or Au with oxygen or a halogen, the gap in r²SCAN+rVV10 was typically 30 to 50% narrower than HSE06's, which may itself be too wide."], "values": {"r²SCAN_gap_without_the_coupling_eV": 2.97, "r²SCAN_gap_with_the_coupling_eV": 2.93, "valence_top_at": "near k = (0.48, −0.29, 0.19)", "conduction_bottom_at": "near k = (0.29, −0.13, 0.38)", "valence_spin_splitting_meV": 0, "valence_spin_splitting_coefficient_α_eV_Å": 0, "conduction_spin_splitting_meV": 0, "conduction_spin_splitting_coefficient_α_eV_Å": 0}, "structure": {"cell": {"a": 4.797, "c": 6.79}, "sites": [["Pt", "1a", 0, 0, 0], ["P", "2d", "1/3", "2/3", 0.2314], ["O", "6g", 0.0373, 0.3489, 0.1751], ["F", "2d", "1/3", "2/3", 0.4581]], "relaxed_in": "r²SCAN+rVV10", "starting_structure": "a calculated one from the Alexandria database"}, "ground_state": {"method": "r²SCAN+rVV10", "program": "dft", "energy_above_hull_meV_per_atom": 0, "magnetic_order": "none"}, "notes_on_the_results": {"notes": ["Without the coupling, neither edge is a threefold level that lies clear of the other bands, so no split-off energy is given."]}, "run_times": {"this_property": ["r²SCAN single point, 2 runs (11 atoms): 8 s (81 k-points) and 12 s (294 k-points) on 4 vCPUs (AMD EPYC).", "r²SCAN single point with band energies, 3 runs (11 atoms, 81 k-points): from 9 s (bands at 30 k-points) to 15 s (bands at 90 k-points) on 4 vCPUs (AMD EPYC), summing to 35 s.", "r²SCAN+SOC single point with band energies (11 atoms, 81 k-points, with a search for the band edges over many further k-points): 12 s on 16 vCPUs (AMD EPYC).", "Together these used 6.9 vCPU-minutes."]}}